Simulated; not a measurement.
{"formula": "Co2Ni3Rh2", "space_group": "C2/m", "property": "relaxed structure and formation energy", "method": {"name": "r²SCAN", "program": "dft", "known_error": "On magnetic metals in our tests, it missed measured formation enthalpies by 0.08 eV per atom and volumes by 2% on average. Its competing phases and elements may have used any of our builds. Put on one zero, their energies agreed within 0.13 meV per atom in nine of ten, but about one magnetic run in fifty ended in another state."}, "notes": ["A learned potential took the relaxation's first steps, and DFT finished it. No distortion of lower symmetry was looked for, except any that an order of spins or orbitals brings, so the crystal may be unstable against one.", "The hull is built from a list of measured and predicted phases of these elements, in the same method. Most of those were relaxed by a learned potential and then loosely by DFT, which in a few left the potential's cell as it was.", "In our tests the cohesive energies of 22 transition metals missed by 0.4 eV per atom on average, and a compound carries its elements' errors in proportion.", "The states at the Fermi level are averaged over about 0.1 eV.", "A label such as Ni1 counts that element's sites, in the structure's order.", "The formation energy is relative to ferromagnetic fcc Co (lower in r²SCAN than its usual form), ferromagnetic fcc Ni and fcc Rh.", "Our list of phases has no other structure of this formula, so none was compared.", "r²SCAN puts the magnetic metals Cr, Fe and Co too low in energy beside many of their compounds, so one that has been made can seem unstable, most of all where that element is among its competing phases. In our tests, the formation energies of CoSb, Co₂P, Zr₂Co, HfCo₂, FeGe, FeSi and Cr₃Si lay about 0.1 to 0.2 eV per atom above measured ones, but those of Pt's alloys with Cr or Fe (CrPt₃, FePt, FePt₃ and Fe₃Pt) lay about as far below.", "The calculation leaves out spin–orbit coupling, which is strong on Rh, and can change or remove the moments, and with them the order and any gap.", "r²SCAN can give a metal moments that are too large, or that the real one lacks, and can choose the wrong order."], "values": {"formation_energy_eV_per_atom": 0.029, "energy_above_hull_meV_per_atom": 45, "cohesive_energy_eV_per_atom": 4.87, "band_gap_eV": 0.0, "states_at_fermi_level_per_eV_per_atom": 1.0, "unenhanced_sommerfeld_coefficient_mJ_per_K2_per_mol_of_atoms": 2.35, "density_g_per_cm3": 10.08, "volume_Å3_per_atom": 11.76, "magnetic_order": "ferromagnetic", "kind_of_order_is_decided_in_this_method": true, "net_moment_μB_per_formula_unit": 8.01, "dimensions_of_bonding": 3, "is_polar": false, "nearest_neighbours_Å": {"Co–Ni": 2.44, "Ni–Rh": 2.49}, "neighbours": {"Co": "6 Ni at 2.44 to 2.58 Å, 5 Rh (2 at 2.55, 1 at 2.56 and 2 at 2.60 Å) and 1 Co at 2.59 Å [cuboctahedron]", "Ni1": "2 Rh at 2.49 Å, 4 Co at 2.53 Å and 6 Ni (2 at 2.53 and 4 at 2.54 Å) [cuboctahedron]", "Ni2": "4 Co (1 at 2.44, 1 at 2.56 and 2 at 2.58 Å), 5 Ni (2 at 2.46, 1 at 2.53 and 2 at 2.54 Å) and 3 Rh (2 at 2.56 and 1 at 2.66 Å) [cuboctahedron]", "Rh": "4 Ni (1 at 2.49, 2 at 2.56 and 1 at 2.66 Å), 5 Co (2 at 2.55, 1 at 2.56 and 2 at 2.60 Å) and 3 Rh (1 at 2.58 and 2 at 2.61 Å) [cuboctahedron]"}, "lowest_mixture_of_other_formulas": [{"formula": "Co7Rh6", "space_group": "R-3m", "share_of_atoms": 0.487, "formation_energy_eV_per_atom": -0.029, "structure_is_from": "our own calculations"}, {"formula": "Ni4Rh", "space_group": "I4/m", "share_of_atoms": 0.304, "formation_energy_eV_per_atom": -0.002, "structure_is_from": "Alexandria"}, {"formula": "CoNi8", "space_group": "I4/mmm", "share_of_atoms": 0.209, "formation_energy_eV_per_atom": -0.007, "structure_is_from": "Alexandria"}], "energy_above_that_mixture_meV_per_atom": 45}, "structure": {"cell": {"a": 8.1, "b": 3.63, "c": 5.651, "beta": 97.83}, "sites": [["Co", "4i", 0.4289, 0, 0.2802], ["Ni", "2a", 0, 0, 0], ["Ni", "4i", 0.2873, 0, 0.8703], ["Rh", "4i", 0.1412, 0, 0.4192]], "relaxed_in": "r²SCAN", "before_relaxation": {"source": "a calculated one from the Alexandria database", "space_group": "C2/m", "cell": {"a": 8.208, "b": 3.627, "c": 5.726, "beta": 98.01}, "sites": [["Co", "4i", 0.4284, 0, 0.2781], ["Ni", "2a", 0, 0, 0], ["Ni", "4i", 0.2861, 0, 0.8683], ["Rh", "4i", 0.1408, 0, 0.4221]]}}, "run_times": {"relaxation_and_ground_state": ["The learned potential PET-OMat, first guess at the structure, which DFT may not use (7 atoms): 11 s on 4 vCPUs (AMD EPYC).", "r²SCAN single point, 2 runs (7 atoms): 12 s (576 k-points, light settings) and 15 s (108 k-points, spin-polarised) on 4 vCPUs (AMD EPYC).", "r²SCAN single point, 38 runs (spin-polarised): from 8 s to 48 s (both of those: 14 atoms, 288 k-points, light settings) on 16 vCPUs, summing to 12 min.", "r²SCAN relaxation, 3 runs (spin-polarised, 6 steps): from 15 s (7 atoms, 576 k-points) to 45 s (14 atoms, 240 k-points) on 16 vCPUs, summing to 85 s.", "r²SCAN single point with band energies, 2 runs (7 atoms, 1,296 k-points, bands at 355 k-points, spin-polarised): 28 to 29 s each on 16 vCPUs (AMD EPYC).", "Together these used 3.8 vCPU-hours."]}}